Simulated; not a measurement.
{"formula": "CsRbCaH4", "space_group": "I4mm", "property": "band gap", "method": {"name": "HSE06, without phonons or spin–orbit coupling, but for the values that name the coupling", "program": "dft", "known_error": "In our tests on crystals other than halides to which it gave 4 to 6 eV, HSE06 missed 14 measured band gaps by 0.4 eV on average, nearly always too narrow, and 28 edges of absorption by as much, either way."}, "notes": ["Coordinates of k are in the reciprocal axes of the conventional cell."], "values": {"band_gap_eV": 4.19, "gap_type": "direct", "valence_top_at": "zone-boundary point k = (0.5, 0, 0.5)", "conduction_bottom_at": "zone-boundary point k = (0.5, 0, 0.5)", "least_direct_gap_eV": 4.19, "band_gap_with_spin_orbit_eV": 4.18}, "structure": {"cell": {"a": 4.537, "c": 15.194}, "sites": [["Cs", "2a", 0, 0, 0], ["Rb", "2a", 0, 0, 0.2942], ["Ca", "2a", 0, 0, 0.6501], ["H", "2a", 0, 0, 0.4972], ["H", "2a", 0, 0, 0.8004], ["H", "4b", 0, 0.5, 0.1529]], "relaxed_in": "r²SCAN", "starting_structure": "a calculated one from the Alexandria database"}, "ground_state": {"method": "r²SCAN", "program": "dft", "energy_above_hull_meV_per_atom": 6, "band_gap_eV": 3.56, "magnetic_order": "none"}, "notes_on_the_results": {"notes": ["The gap with spin–orbit coupling is HSE06's, less the 0.01 eV that the coupling takes from the gap in r²SCAN on this structure."]}, "run_times": {"this_property": ["HSE06 single point with band energies (7 atoms, 32 k-points, bands at 3 k-points): 9 s on 16 vCPUs (Intel Xeon).", "r²SCAN+SOC single point with band energies (7 atoms, 75 k-points, with a search for the band edges over many further k-points): 21 s on 16 vCPUs (Intel Xeon).", "Together these used 8.0 vCPU-minutes.", "Of these, the runs added for a study of the band edges with spin–orbit coupling (methods run: r²SCAN+SOC) used 5.6 vCPU-minutes.", "A calculation may also rest on runs that weren't added for it."]}}